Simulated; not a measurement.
{"formula": "BaSrZnAl", "space_group": "R3m", "property": "Bader charges", "method": {"name": "r²SCAN+rVV10, with Bader's analysis of the density", "program": "our DFT code", "known_error": "In our tests on over 100 crystals, our DFT code's and VASP's mean charges of an element differed by 0.01 e in the median, and by about 0.3 e at most, in perchlorates, where our DFT code's match a calculation with all the electrons."}, "notes": ["A Bader charge is not an oxidation state: in a salt it's usually smaller, and in an alloy it also counts how the atoms share the space.", "Our own script averages the atoms' charges, and gives any maximum of the density on a bond between two like atoms of a non-metal or metalloid to those atoms.", "Electrons between the atoms, as in an electride, count as an atom's unless the density has a maximum there.", "The remaining notes are on the crystal's structure and ground state.", "r²SCAN+rVV10 can give a metal moments that are too large, or that the real one lacks, and can choose the wrong order."], "caution": "The crystal's structure or ground state is in some doubt; see the notes after the results.", "structure": {"cell": {"a": 4.528, "c": 25.295}, "sites": [["Ba", "3a", 0, 0, 0], ["Sr", "3a", 0, 0, 0.1765], ["Zn", "3a", 0, 0, 0.427], ["Al", "3a", 0, 0, 0.7592]], "relaxed_in": "r²SCAN+rVV10", "starting_structure": "a calculated one from the Alexandria database"}, "values": {"mean_charges_e": {"Ba": 0.85, "Sr": 0.9, "Zn": -1.33, "Al": -0.43}, "mean_basin_volumes_Å3": {"Ba": 44.8, "Sr": 40.0, "Zn": 32.6, "Al": 32.3}}, "ground_state": {"method": "r²SCAN+rVV10", "program": "our DFT code", "energy_above_hull_meV_per_atom": 29, "magnetic_order": "ferromagnetic", "kind_of_order_is_decided_in_this_method": false}, "notes_on_the_results": {"notes": ["The remaining notes are on the crystal's structure and ground state.", "The magnetic order is undecided, since no order with opposed spins was tried."]}, "run_times": {"this_property": ["Our DFT code, r²SCAN+rVV10 single point with Bader charges (4 atoms, 1,728 k-points, spin-polarised): 74 s on 16 vCPUs (AMD EPYC)."]}}